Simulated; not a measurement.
{"formula": "ScRh6Ir", "space_group": "P4/mmm", "property": "band gap", "method": {"name": "HSE06, without phonons or spin–orbit coupling", "program": "dft", "known_error": "In our tests HSE06 closed several narrow gaps, of up to 0.3 eV, and an optical one of 0.75 eV. A zero can also be false where the real crystal has a lower symmetry."}, "structure": {"cell": {"a": 5.432, "c": 3.884}, "sites": [["Sc", "1a", 0, 0, 0], ["Rh", "2f", 0, 0.5, 0], ["Rh", "4k", 0.2573, 0.2573, 0.5], ["Ir", "1c", 0.5, 0.5, 0]], "relaxed_in": "r²SCAN", "starting_structure": "a calculated one from the Alexandria database"}, "values": {"band_gap_eV": 0.0, "band_gap_with_spin_orbit_eV": null}, "ground_state": {"method": "r²SCAN", "program": "dft", "energy_above_hull_meV_per_atom": 86, "band_gap_eV": 0.0, "band_gap_with_spin_orbit_eV": 0.0, "magnetic_order": "none"}, "notes_on_the_results": {"notes": ["HSE06 with spin–orbit coupling wasn't run, since so plain a metal would have no gap with it either.", "The remaining notes are on the crystal's structure and ground state.", "The crystal lies 86 meV per atom above another structure of this formula, one from OQMD in space group Fm-3m."]}, "run_times": {"this_property": ["HSE06 single point with band energies (8 atoms, 175 k-points, bands at 12 k-points): 55 s on 16 vCPUs (Intel Xeon)."]}}